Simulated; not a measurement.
{"film": "amorphous InGaZnO₄ (cooled at 270 K/ps)", "defect": "two H in an oxygen vacancy", "method": "Plane-wave PAW DFT in VASP 6.6.1, with the potentials In_d, Ga_d_GW, Zn, O and H, at 450 eV, in a periodic amorphous cell of about 72 metal atoms, made self-consistent at the one k-point (¼, ¼, ¼). Each run begins with a rough one in PBEsol, which in a charged cell gives a BRMIX warning, as it starts from neutral atoms. Every run is a single point at a structure that r²SCAN relaxed in our DFT code, in a cell that a learned potential had quenched. A defect's structure is a minimum from a search about one site. It needn't be the lowest there, nor its charge the stable one. The cell has one defect for about 100 O, and a uniform background cancels any charge. Its O are matched to the perfect film's by the least movement, which also names any vacant site, and a distance from the defect is from the nearest of that site and its H. r²SCAN and LAK are meta-GGAs, and HSE06 is a screened hybrid. A shift is a core electron's binding energy, as XPS sees it, less its element's mean in the perfect cell. An initial-state shift has no hole, and is that of the depth of r²SCAN's 1s level, for the metals too. A shift with the hole comes from the cost in total energy of taking an electron from one atom's O 1s, In 3d, Ga 2p or Zn 2p shell and out of the cell, while the valence electrons relax, without spin, and the atoms and the other core electrons are held. That cost less the 1s level's depth is set against its mean over eight O, or two atoms of that metal, drawn at random from the perfect cell, and the difference is added to the initial-state shift. A defect's cell is aligned with the perfect one on the levels of the half of the atoms that lie furthest from the defect. The atoms described are any hydroxyl's O, the nearest metal to any H on metal and, where electrons are trapped, the nearby metal or pair of metals whose spheres gain most s electrons in r²SCAN. Beside an H, those must also match the metals that hold the electrons in our DFT code. If that leaves no O or no metal, the most changed one is added, which is that within 4 Å whose 1s level the defect moves most, up or down. In, Ga and Zn count as bonded to O within 2.65, 2.35 and 2.5 Å, and to H within 2.45, 2.2 and 2.25, and H to O within 1.3. Sites with no such form, which can be most of them, give no value. Two sites that lead to one form count once, and a quantity is over those that have it in all its methods.", "film's_making": "The film is modelled by 8 cubic, periodic and stoichiometric cells of 168 atoms, with no surface and no hydrogen of their own. A learned potential cooled each from a melt, at 270 K/ps from 1,900 to 700 K, at no pressure. r²SCAN relaxed the cells to zero pressure, though a cube keeps a shear stress of about 1 GPa, and aged them: it put a vacancy (neutral, and +2) or a proton at each O, or a hydride beside each metal atom, relaxed, undid that and relaxed again, and kept any form that was over 0.04 eV lower with no O–O or metal–metal bond. A wider search can still find lower ones. A sputtered or ALD film isn't made so, and its structure may differ.", "known_errors": "An initial-state shift can have the wrong sign beside a defect: in our first 450 or so defects, r²SCAN's hole added 0.4 to 1.0 eV at a hydroxyl, and took 0.3 to 1.0 eV from a metal with trapped electrons, 0.2 ± 0.1 from a hydride's metal and 0.1 ± 0.2 from an O beside a vacancy. Beside a charged defect that was alone, with no free carriers, the shifts would be roughly 0.2 eV higher for each positive charge and lower for each negative one, which can be 100% of them, and that isn't added. The few drawn atoms leave the zero of the shifts with a hole unsure by about 0.04 eV, or 8% of a shift of 0.5 eV. In five defects' cells, a cutoff of 600 eV or four k-points moved r²SCAN's shifts by at most 0.01 eV, or 2% of their mean size. Between gases, such shifts were within about 5% of those of PySCF with all electrons, though each metal had only two or three gases. No larger cell was tried, and no second code has repeated a film.", "lab_check": "Against hydroxyls' measured O 1s shifts in eight crystalline hydroxides and oxyhydroxides, r²SCAN's were 14% (0.16 eV) off on average, mostly too small, which passes our bar of 25%. LAK's and HSE06's were 12% off. In amorphous InGaZnO₄, ZnGa₂O₄ and ZnAl₂O₄, seven separations of O 1s from a metal's line, less the same in that metal's own oxide, were 92% (0.23 eV) off in r²SCAN, which misses that bar, though the sources themselves scatter by 0.1 to 0.3 eV. The shifts of metal–metal bonds in GaSe and InSe had the right sign and were 33% too small, but are too few for a test. No shift at a vacancy or a hydride was checked.", "summary_of": "XPS shifts", "density_g/cm³": 5.75, "cells": 8, "the Ga 2p shift of the nearest metal to an H on metal at charge +2, with the hole, in eV": {"values": 5, "how_many_of_those_are_of_a_form_that": {"leaves a lasting rearrangement of the film": 1}, "mean": {"r²SCAN": 0.41, "LAK": 0.42, "HSE06": 0.42}, "standard_deviation": {"r²SCAN": 0.17, "LAK": 0.21, "HSE06": 0.18}, "least": {"r²SCAN": 0.21, "LAK": 0.18, "HSE06": 0.19}, "most": {"r²SCAN": 0.58, "LAK": 0.67, "HSE06": 0.63}}, "the Ga 2p shift of the nearest metal to an H on metal at charge 0, with the hole, in eV": {"values": 8, "how_many_of_those_are_of_a_form_that": {"leaves a lasting rearrangement of the film": 4}, "mean": {"r²SCAN": 0.1, "LAK": 0.1, "HSE06": 0.1}, "standard_deviation": {"r²SCAN": 0.14, "LAK": 0.16, "HSE06": 0.16}, "least": {"r²SCAN": -0.1, "LAK": -0.13, "HSE06": -0.13}, "most": {"r²SCAN": 0.33, "LAK": 0.33, "HSE06": 0.39}}, "the O 1s shift of a hydroxyl's O at charge +2, with the hole, in eV": {"values": 8, "how_many_of_those_are_of_a_form_that": {"leaves a lasting rearrangement of the film": 2}, "mean": {"r²SCAN": 1.53, "LAK": 1.66, "HSE06": 1.55}, "standard_deviation": {"r²SCAN": 0.4, "LAK": 0.4, "HSE06": 0.41}, "least": {"r²SCAN": 0.81, "LAK": 0.93, "HSE06": 0.8}, "most": {"r²SCAN": 2.05, "LAK": 2.15, "HSE06": 2.07}}, "the O 1s shift of the most changed O within 4 Å at charge 0, with the hole, in eV": {"values": 8, "how_many_of_those_are_of_a_form_that": {"leaves a lasting rearrangement of the film": 4}, "mean": {"r²SCAN": 0.18, "LAK": 0.18, "HSE06": 0.18}, "standard_deviation": {"r²SCAN": 0.46, "LAK": 0.48, "HSE06": 0.48}, "least": {"r²SCAN": -0.76, "LAK": -0.79, "HSE06": -0.78}, "most": {"r²SCAN": 0.61, "LAK": 0.64, "HSE06": 0.65}}, "the Zn 2p shift of the nearest metal to an H on metal at charge 0, with the hole, in eV": {"values": 5, "how_many_of_those_are_of_a_form_that": {"leaves a lasting rearrangement of the film": 2}, "mean": {"r²SCAN": 0.15, "LAK": 0.13, "HSE06": 0.13}, "standard_deviation": {"r²SCAN": 0.08, "LAK": 0.11, "HSE06": 0.09}, "least": {"r²SCAN": 0.09, "LAK": 0.05, "HSE06": 0.04}, "most": {"r²SCAN": 0.28, "LAK": 0.31, "HSE06": 0.27}}, "the change from the perfect film in the mean initial-state shift of the O other than a hydroxyl's within 4 Å of the defect at charge +2, in eV": {"values": 8, "how_many_of_those_are_of_a_form_that": {"leaves a lasting rearrangement of the film": 2}, "mean": {"r²SCAN": 0.15}, "standard_deviation": {"r²SCAN": 0.1}, "least": {"r²SCAN": 0.05}, "most": {"r²SCAN": 0.3}}, "the change from the perfect film in the mean initial-state shift of the O within 4 Å of the defect at charge 0, in eV": {"values": 8, "how_many_of_those_are_of_a_form_that": {"leaves a lasting rearrangement of the film": 4}, "mean": {"r²SCAN": -0.04}, "standard_deviation": {"r²SCAN": 0.09}, "least": {"r²SCAN": -0.14}, "most": {"r²SCAN": 0.06}}, "the change from the perfect film in the number of the cell's O other than a hydroxyl's with an initial-state shift of over +0.8 eV at charge +2": {"values": 8, "how_many_of_those_are_of_a_form_that": {"leaves a lasting rearrangement of the film": 2}, "mean": {"r²SCAN": 0.62}, "standard_deviation": {"r²SCAN": 1.85}, "least": {"r²SCAN": -3.0}, "most": {"r²SCAN": 3.0}}, "the change from the perfect film in the number of the cell's O with an initial-state shift of over +0.8 eV at charge 0": {"values": 8, "how_many_of_those_are_of_a_form_that": {"leaves a lasting rearrangement of the film": 4}, "mean": {"r²SCAN": -1.12}, "standard_deviation": {"r²SCAN": 1.55}, "least": {"r²SCAN": -4.0}, "most": {"r²SCAN": 0.0}}}